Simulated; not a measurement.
{"reaction": "[AlF₄(H₂O)₂]⁻ + F⁻ ⇌ [AlF₅(H₂O)]²⁻ + H₂O", "what": "Binding of F⁻, to give Al(III) with 5 × fluoride, at a net charge of −2", "ligand": {"name": "fluoride", "as_a_neutral_molecule": "HF", "SMILES_without_its_movable_protons,_and_with_its_donors_numbered": "[F-:1]"}, "about": "An equilibrium in water at 25 °C and infinite dilution, of the sort that decides what wet etches, cleans and polishes dissolve and keep in solution. A complex here has one central atom, and is given in its lowest form found, with whatever number of bound waters that has. Ions and ligands are crossed to fill series, so many of these species would really precipitate, polymerise or react further, or form too slowly to be seen, and none of that is considered.", "series": ["Binding of F⁻, to give M(III) with 5 × fluoride, at a net charge of −2", "Binding of L, with a charge of −1, to give Al(III) with 5 × L, at a net charge of −2", "Binding of F⁻, to give Al(III) with n × fluoride, at a net charge of +3 − n"], "method": {"solvent": "There are two models of the water, both inside a continuum. The fuller one gives each solute 12 explicit outer waters, beyond any that are bound to its centre. The other has no outer waters. The continuum has no hydrogen bonds, and hydrates small or highly charged ions too weakly, so without outer waters a reaction that neutralises charge is often too favourable by many powers of ten.", "structures": "The learned potential OrbMol-v2, with a cheap continuum and corrections from DFT, searched the number of bound waters, the donors, the protons' places, the shape and the conformation. The lowest forms were then relaxed in B3LYP-D4 by PySCF, in C-PCM water with SMD's radii, with def2-SVP on H to F, def2-TZVP on heavier atoms (less the main groups' f functions), and diffuse functions on N, chalcogens and halogens. They were ranked by their free energy in ωB97M-V, the main method, less 8 kJ/mol for each bound water, which is our estimate of its gain from outer waters. The lowest was given outer waters, as were any close second and any likely form with one or two more bound waters, which may last only among outer ones. The lowest of those was then taken, by that method and the potential's vibrations, or by DFT's own where those were in doubt. It's used in every method. The model with no outer waters uses the form from which that cluster was begun, which needn't be its own lowest. Except under its clusters, a species is described below as it is with no outer waters.", "outer_waters": "The learned potential searched about 250 arrangements of the outer waters on that form, and B3LYP-D4 relaxed the whole of the likeliest cluster in which the solute keeps its protons and ligands. Its vibrations are from one-sided differences of DFT's forces, less the potential's estimate of their anharmonic error. A solute X has the chemical potential of X(H₂O)₁₂, less that of (H₂O)₁₂ at a twelfth of the liquid's concentration. One minimum so stands for the liquid's many arrangements. Bound waters may come off as it relaxes, which leaves more than 12 outer ones, and those further ones are subtracted at water's own chemical potential. The solute's conformation isn't searched again among the waters, so it may keep an inner hydrogen bond that they would really open. A free ligand, or an ion with only water's ligands, usually has the mean of two or three independent searches. Any CCSD(T) value with outer waters is ωB97M-V's, plus what CCSD(T) changes in the reaction without them, in which each proton is for this counted as H₃O⁺ less H₂O. There is none if a species has another form among the waters.", "free_energies": "All methods share the terms for nuclear motion: a rigid rotor with B3LYP-D4's unscaled harmonic vibrations, from differences of its forces, with Grimme's free-rotor entropy for modes under about 100 cm⁻¹. Small imaginary wavenumbers, which waters' nearly free turns often give, count as real. The terms include the spin's multiplicity and the symmetry number, which for a complex and its clusters is that of its donors on the nearest ideal polyhedron, halved if it's chiral and its ligand isn't. A linear complex has the whole molecule's, if that is larger. Other forms, conformers and orbital degeneracy aren't counted. Solutes are at 1 mol/L, and water is the pure liquid.", "further_searches": "The outer waters of [AlF₅(H₂O)]²⁻ were searched three more times than usual, since its first result was in doubt, and it has the mean of the clusters that are given below.", "energies": "Final energies are single points by PySCF, in the def2-TZVPD basis with density fitting, in SMD's continuum of water at 25 °C, with SMD18's radii for Br and I and at least 2 Å for each metal. Elements past Kr have def2's scalar-relativistic core potentials, and there is no other relativity, no spin–orbit coupling and no counterpoise correction. The second continuum is C-PCM, with 1.2 times the van der Waals radii (1.32 Å for H, and at least 2.4 Å for metals) and no surface tensions. The values in a vacuum are on the same structures. There most ions with two or more negative charges don't bind their last electrons, which only the basis holds in. CCSD(T) is a composite estimate of its basis limit in a vacuum, with ωB97M-V's solvation energy added: Hartree–Fock in quadruple zeta, MP2's correlation extrapolated from triple and quadruple zeta (both by PySCF), and Psi4's DLPNO-CCSD(T) less its local MP2 in triple zeta, with its normal cut-offs, but for a tight one on pairs and looser ones on triples. The bases are jun-cc-pV(n+d)Z for H, B to F and Al to Cl, cc-pwCVnZ for the d block, and aug-cc-pwCVnZ less its highest diffuse shell for the heavier p block, with core potentials from Cu on. The d block's outer cores and the heavier p block's d shells are correlated, and other cores are frozen. On 14 small reactions of ours, the local approximation was 0.014 eV (0.6% of their mean size) from canonical CCSD(T) on average, and at most 0.04 eV (3%), and bound every complex a little too weakly.", "water": "With outer waters, a water molecule's chemical potential is the step from (H₂O)₁₂ to (H₂O)₁₃, by the means of about 16 searches of each. Without them, it's that of one molecule in the continuum, at 55.34 mol/L.", "properties": "Charges, spins and Wiberg's bond orders are of ωB97M-V's orbitals in SMD, in intrinsic atomic orbitals that are built on the free atoms' Hartree–Fock orbitals. The frontier levels are that calculation's too, where the lowest empty one is often a diffuse state, and the dipole is about the centre of mass.", "tests": "Of 464 species that were searched again with twice the starts, 13 came out over 14 kJ/mol lower with outer waters, which is 2.5 powers of ten in a constant, and 13 as much higher. The largest fall was 25 kJ/mol. Of 925 searches of outer waters on ions that had several, 1 ended over 25 kJ/mol above their middle one, or the lower of two. Such a stray is left out, but wouldn't be noticed in a complex with a ligand, which nearly always has only one. In 189 reactions with no outer waters, ωB97M-V/def2-QZVPPD was 2.9 kJ/mol from the main method on average (4.2% of their free energies' mean size). In 189 reactions with no outer waters, ωB97M-V by Psi4 was 0.9 kJ/mol from the main method on average (1.3% of their free energies' mean size).", "runs": "The runs below include those on rival forms, whose warnings needn't apply to the forms that are used."}, "results": [{"model": "with 12 outer waters", "equation": "[AlF₄(H₂O)₂]⁻ + F⁻ ⇌ [AlF₅(H₂O)]²⁻ + H₂O", "known_error": "Against 553 binding constants that were measured, or follow from measured constants, ωB97M-V's values with 12 outer waters were 2.5 powers of ten off on average (50% of their mean size), with a mean error of +1.8. The other methods' average misses were: PBE0-D3(BJ) 3.3, r²SCAN-D4 2.9, CCSD(T) 2.5 (on 131). Between like-charged cases that differ only in the ion or the ligand, the 2741 changes were off by 67% of their measured mean size, and 92% of the 1754 of a power of ten or more had the right sign. Within one oxidation state, the 2708 changes were off by 67% of their measured mean size, and 92% of the 1736 of a power of ten or more had the right sign. The check of ωB97M-V, whose marks were 2 powers of ten, 50% and 85%, was missed. For the 270 with a ligand that we class, like this one, as binding by one donor, the mean error was +0.3, with a standard deviation of 1.9. For the 12 with this case's charges, the mean error was −0.8, with a standard deviation of 2.0. For the 10 with this ion, the mean error was +3.8, with a standard deviation of 4.7. For the 44 with this ligand, the mean error was +0.1, with a standard deviation of 1.5.", "scatter": "Independent searches of one solute's outer waters scatter by about 6 kJ/mol, which here is a standard deviation of about 1.3 in the value.", "log₁₀ K of binding": {"ωB97M-V": -0.5, "PBE0-D3(BJ)": -1.0, "r²SCAN-D4": -1.0, "CCSD(T)": 0.1}, "agreement": "The 4 methods differ in sign, and span 1.1. They share the structures and the model of the water, whose errors aren't in that spread."}, {"model": "with no outer waters", "equation": "[AlF₄(H₂O)₂]⁻ + F⁻ ⇌ [AlF₅(H₂O)]²⁻ + H₂O", "known_error": "Against 553 binding constants that were measured, or follow from measured constants, ωB97M-V's values with no outer waters were 9.3 powers of ten off on average (185% of their mean size), with a mean error of +9.3. The other methods' average misses were: PBE0-D3(BJ) 10.0, r²SCAN-D4 10.1, LC-ωPBE-D3(BJ) 10.4, CCSD(T) 9.1 (on 188). Between like-charged cases that differ only in the ion or the ligand, the 2741 changes were off by 121% of their measured mean size, and 93% of the 1754 of a power of ten or more had the right sign. Within one oxidation state, the 2708 changes were off by 120% of their measured mean size, and 93% of the 1736 of a power of ten or more had the right sign. The check of ωB97M-V, whose marks were 2 powers of ten, 50% and 85%, was missed. For the 270 with a ligand that we class, like this one, as binding by one donor, the mean error was +6.9, with a standard deviation of 5.1. For the 12 with this case's charges, the mean error was +3.5, with a standard deviation of 5.4. For the 10 with this ion, the mean error was +20.4, with a standard deviation of 11.9. For the 44 with this ligand, the mean error was +14.4, with a standard deviation of 3.7.", "log₁₀ K of binding": {"ωB97M-V": 10.4, "PBE0-D3(BJ)": 10.2, "r²SCAN-D4": 11.0, "LC-ωPBE-D3(BJ)": 9.8, "CCSD(T)": 11.0}, "agreement": "The 5 methods agree in sign, and span 1.2, or 12% of ωB97M-V's value. They share the structures and the model of the water, whose errors aren't in that spread.", "in_another_continuum": {"ωB97M-V in C-PCM": 9.7}}], "free_energy's_parts_kJ_per_mol": {"ωB97M-V energy in a vacuum": 172.9, "ωB97M-V SMD solvation": -231.2, "B3LYP-D4 nuclear motion, with spin and symmetry": -1.2, "total with no outer waters": -59.5, "ωB97M-V change to the model with outer waters": 62.3, "total with 12 outer waters": 2.9}, "species": [{"species": "[AlF₄(H₂O)₂]⁻", "spin": "singlet", "coordination_number": 6, "shape": "octahedral", "opposite_each_other": ["F and F", "F and H₂O", "F and H₂O"], "bonds_to_the_centre": [{"donor": "F", "B3LYP-D4_lengths_Å": [1.774, 1.774, 1.778, 1.779], "ωB97M-V_bond_orders": [0.47, 0.47, 0.45, 0.45]}, {"donor": "H₂O", "B3LYP-D4_lengths_Å": [2.097, 2.098], "ωB97M-V_bond_orders": [0.26, 0.26]}], "ωB97M-V_charges_e": {"Al": 1.53, "F, on average": -0.71, "H₂O, on average": 0.16}, "most_positive_proton": {"on": "O", "ωB97M-V_charge_e": 0.431, "B3LYP-D4_bond_length_Å": 0.971}, "ωB97M-V_levels_eV": {"highest filled": -11.552, "lowest empty": 0.632}, "ωB97M-V_dipole_D": 14.15, "ωB97M-V_SMD_solvation_energy_kJ_per_mol": -395.3, "CCSD_T1_diagnostic": 0.012, "B3LYP-D4_zero_point_energy_kJ_per_mol": 152.6, "symmetry_number": 2, "searched": {"relaxations by the learned potential": 352, "constitutions ranked by DFT": 7, "forms that DFT began to relax": 6}, "other_forms": [{"form": "[AlF₄]⁻", "spin": "singlet", "shape": "tetrahedral", "donors": {"F": 4}, "free_energy_above_it_with_no_outer_waters_kJ_per_mol": {"ωB97M-V": -33.4, "PBE0-D3(BJ)": -43.6, "r²SCAN-D4": -29.4, "LC-ωPBE-D3(BJ)": -40.7}}, {"form": "[AlF₄(H₂O)]⁻", "spin": "singlet", "shape": "trigonal bipyramidal", "donors": {"F": 4, "H₂O": 1}, "free_energy_above_it_with_no_outer_waters_kJ_per_mol": {"ωB97M-V": -11.0, "PBE0-D3(BJ)": -16.7, "r²SCAN-D4": -9.1, "LC-ωPBE-D3(BJ)": -14.6}}], "forms_compared_with_outer_waters": {"about": "Each is from its own search, and as DFT left it. Their free energies are by ωB97M-V and the learned potential's vibrations, and are unsure by about 10 kJ/mol. ", "forms": [{"form": "[AlF₄(H₂O)₂]⁻", "spin": "singlet", "shape": "octahedral", "donors": {"F": 4, "H₂O": 2}, "free_energy_kJ_per_mol": 0}, {"form": "[AlF₄]⁻", "spin": "singlet", "shape": "tetrahedral", "donors": {"F": 4}, "free_energy_kJ_per_mol": 44}]}, "its_clusters_with_outer_waters": [{"hydrogen_bonds_given_to_the_outer_waters": 4, "hydrogen_bonds_taken_from_them": 6, "ωB97M-V_charge_on_them_e": -0.03, "B3LYP-D4_bonds_to_the_centre_Å": {"F": [1.793, 1.795, 1.824, 1.826], "H₂O": [1.955, 1.974]}, "ωB97M-V_chemical_potential_less_that_with_no_outer_waters_kJ_per_mol": -46.9}]}, {"species": "F⁻", "spin": "singlet", "ωB97M-V_most_negative_donor's_charge_e": -1.0, "ωB97M-V_levels_eV": {"highest filled": -10.196, "lowest empty": 3.901}, "ωB97M-V_dipole_D": 0.0, "ωB97M-V_SMD_solvation_energy_kJ_per_mol": -358.7, "CCSD_T1_diagnostic": 0.0207, "B3LYP-D4_zero_point_energy_kJ_per_mol": 0.0, "symmetry_number": 1, "its_clusters_with_outer_waters": [{"hydrogen_bonds_given_to_the_outer_waters": 0, "hydrogen_bonds_taken_from_them": 5, "ωB97M-V_charge_on_them_e": -0.36, "ωB97M-V_chemical_potential_less_that_with_no_outer_waters_kJ_per_mol": -73.5}, {"hydrogen_bonds_given_to_the_outer_waters": 0, "hydrogen_bonds_taken_from_them": 4, "ωB97M-V_charge_on_them_e": -0.35, "ωB97M-V_chemical_potential_less_that_with_no_outer_waters_kJ_per_mol": -68.4}, {"hydrogen_bonds_given_to_the_outer_waters": 0, "hydrogen_bonds_taken_from_them": 4, "ωB97M-V_charge_on_them_e": -0.33, "ωB97M-V_chemical_potential_less_that_with_no_outer_waters_kJ_per_mol": -70.5}]}, {"species": "[AlF₅(H₂O)]²⁻", "spin": "singlet", "coordination_number": 6, "shape": "octahedral", "opposite_each_other": ["F and F", "F and F", "F and H₂O"], "bonds_to_the_centre": [{"donor": "F", "B3LYP-D4_lengths_Å": [1.794, 1.811, 1.812, 1.818, 1.819], "ωB97M-V_bond_orders": [0.46, 0.43, 0.43, 0.43, 0.43]}, {"donor": "H₂O", "B3LYP-D4_lengths_Å": [2.186], "ωB97M-V_bond_orders": [0.23]}], "ωB97M-V_charges_e": {"Al": 1.5, "F, on average": -0.73, "H₂O": 0.13}, "most_positive_proton": {"on": "O", "ωB97M-V_charge_e": 0.423, "B3LYP-D4_bond_length_Å": 0.971}, "ωB97M-V_levels_eV": {"highest filled": -10.733, "lowest empty": 0.831}, "ωB97M-V_dipole_D": 7.82, "ωB97M-V_SMD_solvation_energy_kJ_per_mol": -954.4, "CCSD_T1_diagnostic": 0.0131, "B3LYP-D4_zero_point_energy_kJ_per_mol": 91.3, "symmetry_number": 4, "searched": {"relaxations by the learned potential": 352, "constitutions ranked by DFT": 5, "forms that DFT began to relax": 7}, "other_forms": [{"form": "[AlF₅]²⁻", "spin": "singlet", "shape": "trigonal bipyramidal", "donors": {"F": 5}, "free_energy_above_it_with_no_outer_waters_kJ_per_mol": {"ωB97M-V": -16.8, "PBE0-D3(BJ)": -23.1, "r²SCAN-D4": -14.9, "LC-ωPBE-D3(BJ)": -21.7}}], "B3LYP-D4_harmonic_wavenumbers_cm⁻¹": "80 151 153 181 185 236 243 316 318 332 341 356 472 482 525 545 580 594 1590 3752 3824", "B3LYP-D4_atoms_Å": "Al 0.000 0.000 0.000; F 0.347 1.741 0.391; F -0.671 -1.659 -0.281; F 0.262 -0.426 1.749; F -0.584 0.509 -1.637; F 1.671 -0.394 -0.524; O -2.019 0.490 0.679; H -2.076 1.455 0.768; H -2.089 0.158 1.589", "forms_compared_with_outer_waters": {"about": "Each is from its own search, and as DFT left it. Their free energies are by ωB97M-V and the learned potential's vibrations, and are unsure by about 10 kJ/mol. ", "forms": [{"form": "[AlF₅(H₂O)]²⁻", "spin": "singlet", "shape": "octahedral", "donors": {"F": 5, "H₂O": 1}, "free_energy_kJ_per_mol": 0}, {"form": "[AlF₅]²⁻", "spin": "singlet", "shape": "trigonal bipyramidal", "donors": {"F": 5}, "free_energy_kJ_per_mol": 6}]}, "its_clusters_with_outer_waters": [{"hydrogen_bonds_given_to_the_outer_waters": 2, "hydrogen_bonds_taken_from_them": 8, "ωB97M-V_charge_on_them_e": -0.35, "B3LYP-D4_bonds_to_the_centre_Å": {"F": [1.801, 1.808, 1.827, 1.834, 1.842], "H₂O": [2.009]}, "ωB97M-V_chemical_potential_less_that_with_no_outer_waters_kJ_per_mol": -53.6}, {"hydrogen_bonds_given_to_the_outer_waters": 2, "hydrogen_bonds_taken_from_them": 9, "ωB97M-V_charge_on_them_e": -0.39, "B3LYP-D4_bonds_to_the_centre_Å": {"F": [1.798, 1.818, 1.826, 1.833, 1.837], "H₂O": [1.994]}, "ωB97M-V_chemical_potential_less_that_with_no_outer_waters_kJ_per_mol": -66.4}, {"hydrogen_bonds_given_to_the_outer_waters": 2, "hydrogen_bonds_taken_from_them": 7, "ωB97M-V_charge_on_them_e": -0.3, "B3LYP-D4_bonds_to_the_centre_Å": {"F": [1.805, 1.809, 1.818, 1.841, 1.845], "H₂O": [1.993]}, "ωB97M-V_chemical_potential_less_that_with_no_outer_waters_kJ_per_mol": -67.7}, {"hydrogen_bonds_given_to_the_outer_waters": 2, "hydrogen_bonds_taken_from_them": 9, "ωB97M-V_charge_on_them_e": -0.39, "B3LYP-D4_bonds_to_the_centre_Å": {"F": [1.801, 1.829, 1.83, 1.833, 1.834], "H₂O": [1.974]}, "ωB97M-V_chemical_potential_less_that_with_no_outer_waters_kJ_per_mol": -70.0}], "the_first_cluster's_B3LYP-D4_atoms_Å": "Al 0.000 0.000 0.000; F 0.541 1.618 0.598; F -0.701 -1.575 -0.604; F -0.317 -0.535 1.734; F 0.168 0.574 -1.734; F 1.668 -0.678 0.024; O -1.866 0.743 -0.045; H -1.946 1.607 0.426; H -2.635 0.187 0.240; O -3.951 -0.841 0.703; H -4.687 -0.404 1.158; H -3.469 -1.370 1.395; O -1.163 -3.935 0.573; H -1.772 -4.393 -0.025; H -0.934 -3.098 0.105; O -3.084 -1.856 -1.798; H -3.644 -1.517 -1.073; H -2.188 -1.835 -1.392; O 0.367 3.183 -2.367; H 0.306 2.232 -2.117; H 0.123 3.222 -3.320; O 3.272 -0.097 2.098; H 2.718 -0.314 1.312; H 2.607 0.134 2.780; O -1.527 3.168 1.197; H -1.609 3.741 0.399; H -0.638 2.754 1.099; O -2.326 -2.163 2.410; H -1.587 -1.528 2.250; H -2.052 -2.939 1.873; O 1.038 0.507 3.762; H 0.928 -0.108 4.502; H 0.485 0.130 3.034; O -1.645 4.573 -1.190; H -2.460 4.308 -1.643; H -0.924 4.057 -1.642; O -1.890 0.109 -3.414; H -2.447 -0.535 -2.923; H -1.134 0.280 -2.806; O -0.555 3.367 -4.990; H -1.481 3.108 -4.753; H -0.613 4.295 -5.262; O -2.999 2.440 -4.168; H -2.650 1.573 -3.822; H -3.283 2.931 -3.382"}], "run_times": ["a search by a learned potential (OrbMol-v2, with a cheap continuum), with single points by B3LYP-D4 in C-PCM water in PySCF, 3 runs (3 to 9 atoms): 18 to 72 s each on 8 vCPUs (AMD EPYC).", "relaxation of the likeliest forms by B3LYP-D4 in C-PCM water, in PySCF, 5 runs (3 to 11 atoms): 17 to 298 s each on 4 vCPUs (AMD EPYC).", "a search by a learned potential (OrbMol-v2, with a cheap continuum), with single points and forces by B3LYP-D4 in C-PCM water in PySCF, 2 runs (9 to 11 atoms): 60 to 70 s each on 8 vCPUs (AMD EPYC).", "vibrations by B3LYP-D4 in C-PCM water, in PySCF, 6 runs (3 to 11 atoms): 5 to 159 s each on 4 vCPUs (AMD EPYC).", "def2-TZVPD single points in PySCF, in four functionals in SMD water, and in ωB97M-V also in C-PCM and a vacuum, 9 runs (1 to 11 atoms): 8 to 164 s each on 4 vCPUs (AMD EPYC, Intel Xeon).", "a search of outer waters by a learned potential (OrbMol-v2, with a cheap continuum), 10 runs (37 to 47 atoms): 409 to 977 s each on 32 vCPUs (AMD EPYC).", "relaxation with outer waters by B3LYP-D4 in C-PCM water, in PySCF, 10 runs (37 to 47 atoms): 219 to 865 s each on 16 vCPUs (AMD EPYC, Intel Xeon).", "def2-TZVPD single points in PySCF, in three functionals in SMD water, 7 runs (41 to 47 atoms): 573 to 798 s each on 16 vCPUs (AMD EPYC, Intel Xeon).", "vibrations with outer waters by B3LYP-D4 in C-PCM water, in PySCF, 9 runs (37 to 47 atoms): 590 to 2,324 s each on 32 vCPUs (AMD EPYC, Intel Xeon).", "single point by B3LYP-D4 in C-PCM water, in PySCF (1 atoms): 10 s on 4 vCPUs (AMD EPYC).", "def2-TZVPD single points in PySCF, in three functionals in SMD water, 3 runs (37 atoms): 510 to 528 s each on 8 vCPUs (AMD EPYC)."]}